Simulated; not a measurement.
{"formula": "La3TcO7", "space_group": "Cmcm", "property": "refractive index and optical absorption", "method": {"name": "r²SCAN by independent particles, moved to HSE06's gap, without excitons, local fields, phonons or spin–orbit coupling", "program": "dft", "known_error": "We have no test on magnets, and in our tests on 54 other crystals with direct gaps over 1.2 eV, it missed the refractive index measured below the gap by 3% on average."}, "notes": ["The onsets share the error of HSE06's gap. In our one test on a magnet of a 4d or 5d metal HSE06's gap was about 2 eV wider than the measured one, and in 44 magnetic insulators of 3d metals it missed by 0.7 eV on average.", "Coordinates of k are in the reciprocal axes of the conventional cell.", "The remaining notes are on the crystal's structure and ground state.", "r²SCAN can choose the wrong magnetic order, or give one to a crystal that really has none."], "caution": "Some of these results are doubtful; see the notes after them.", "values": {"refractive_index_at_long_wavelengths": 2.27, "electronic_permittivity": 5.13, "refractive_index_at_589_nm": 2.12, "refractive_index_at_589_nm_by_polarisation": {"along a": 1.93, "along b": 2.1, "along c": 2.32}, "birefringence_at_long_wavelengths": 0.077, "birefringence_at_589_nm": 0.388, "abbe_number": null, "onset_of_direct_absorption_at_1_per_μm_eV": 1.72, "onset_above_band_gap_eV": 0.09, "onset_of_direct_absorption_at_10_per_μm_eV": 1.91, "direct_absorption_at_589_nm_per_μm": 0.6, "efficiency_of_an_ideal_solar_cell_0.5_μm_thick_by_direct_absorption_percent": 16.7}, "structure": {"cell": {"a": 11.15, "b": 7.433, "c": 7.728}, "sites": [["La", "4a", 0, 0, 0], ["La", "8g", 0.2189, 0.3148, 0.25], ["Tc", "4b", 0, 0.5, 0], ["O", "4c", 0, 0.4247, 0.25], ["O", "8g", 0.1299, 0.0295, 0.25], ["O", "16h", 0.1232, 0.3181, 0.5393]], "relaxed_in": "r²SCAN", "starting_structure": "a guess, made by putting other elements into another crystal's structure, and relaxing or resizing it with learned potentials"}, "ground_state": {"method": "r²SCAN", "program": "dft", "energy_above_hull_meV_per_atom": 6, "magnetic_order": "antiferromagnetic"}, "notes_on_the_results": {"notes": ["Every transition is moved up by 1.31 eV, which makes the least direct gap 1.67 eV, as in HSE06. The band gap in HSE06 is 1.63 eV, and without phonons nothing is absorbed between the two.", "The transition across r²SCAN's least direct gap, at the zone-boundary point k = (0, 0, 0.5), is forbidden or nearly so: its Kane energy 2|p|²/m is under 0.01 eV. No transition at that point up to 3.0 eV higher has a mean Kane energy of 1 eV.", "Some polarisation reaches 1 per μm at 1.71 eV, and at 1.84 eV all of them do, a spread of 0.13 eV. By axis, it is first reached at 1.73 eV along a, 1.71 eV along b and 1.84 eV along c.", "Up to 9 eV, the mean ε₂, smoothed by 0.1 eV, has peaks of 1.6 at 1.9 eV, 2.4 at 3.1 eV, 1.9 at 3.9 eV and 4.2 at 5.0 eV.", "Light of 589 nm lies above the direct gap, so the index there is the real part of a complex one, which we haven't tested and which can change fast with the wavelength. The mean index doesn't rise from 656 nm to 486, where it is 2.55 and 2.43, so it has no Abbe number.", "Sunlight (AM1.5G) offers 24.6 mA/cm² above the band gap of 1.63 eV, of which a film 500 nm thick on a mirror, with no reflection at its front, absorbs 13.8. With only the radiative loss of a perfect absorber with that gap, a film's efficiency would be 16.7%. That is as uncertain as the absorption near the edge.", "The shift exceeds the gap that it corrects, so the strength of the absorption near the edge is uncertain. Where that absorption is strong, the index is uncertain too, even at long wavelengths. In a magnet one shift for all transitions is crude, and those within an ion's own shell, which colour many such crystals, are missing. r²SCAN misplaces the f levels of La, so the transitions from or to them are unreliable.", "HSE06 can hold up moments and open a false gap in a compound of a 4d or 5d metal that is really a metal, as many ruthenates and molybdates are.", "The remaining notes are on the crystal's structure and ground state.", "Without a U, the gap in r²SCAN of a compound with moments on an open d shell can be several times too narrow."]}, "run_times": {"this_property": ["HSE06 single point with band energies (22 atoms, 3×3×3 k-mesh, bands at 5 k-points, spin-polarised): 91 s on 16 vCPUs (Intel Xeon).", "r²SCAN single point with independent-particle optics (22 atoms, 192 k-points, 240 bands, k·p interpolation between the k-points, spin-polarised): 5.4 min on 16 vCPUs (Intel Xeon).", "r²SCAN single point with independent-particle optics (22 atoms, 192 k-points, 1 k-point for the optics, 108 empty bands, spin-polarised): 2.4 min on 16 vCPUs (Intel Xeon).", "Together these used 2.5 vCPU-hours."]}}